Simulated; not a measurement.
{"property": "cleavage", "host": "Be", "host_structure": "hcp", "plane": "(1 1 -2 0)", "series": ["The cleavage of hcp Be", "The cleavage of hcp crystals on (1 1 -2 0)"], "definition": "The work of separation is the energy to part the crystal at a cut, per unit area, and so is the sum of the two new faces' energies. The rigid one moves the two sides apart with no atom relaxed, and the traction is its slope with the opening. The cut is the one with the lowest relaxed work that was found in the plane's own cell, and the lowest work also counts any wider cell that was searched. Griffith's toughness is the stress intensity at which a sharp mode-I crack on this plane releases the lowest work, by anisotropic elasticity in plane strain. It is given as a range over the directions of the crack's front. It leaves out lattice trapping and plastic flow, so a ductile metal's real toughness is far higher. The z axis is the plane's normal, so a slab's upper face is (1 1 -2 0).", "method": "r²SCAN in VASP 6.6.1 (a patched build), on 28 atoms that are 15.8 Å thick, in a cell of 3.57 × 3.92 Å, with about 12.5 Å of vacuum once they're apart. The learned potential PET-MAD ranked 2 cuts of the plane's own cell, and searched the lowest for other forms, in 34 relaxations from shakes and bursts of heat. It searched 3 doubled cells likewise, for reconstructions and stepped cuts, in 261 more. r²SCAN then relaxed the starts that are listed, and every value and structure here is DFT's. No atom was added or removed, and a reconstruction of a longer period would be missed. Proposed forms in which a layer peels off, or a whole dense plane of a clean face slides onto other sites, were left out, since in a metastable crystal they begin another phase. The slab's middle, with 8 of its atoms, was held as in the crystal. The rest was relaxed on 144 k-points, and the energy is on 400 k-points, with Methfessel–Paxton smearing of 0.4 eV and, where its faces differ, a dipole correction. A relaxation had that only if the slab has a gap and its two vacuum levels differ by over 1 eV. The closed cell has the same points in the plane, and its cut was opened by lengthening its third vector, with fewer points along that as it opens, which can move the curve's tail by up to 3% of the work. All values are from plane waves to 600 eV and the PAW dataset Be. Stresses were corrected for the basis's Pulay stress. The clean cells were run without spin. PBEsol, RPBE and r²SCAN+rVV10 repeated the key energies, and the traction at r²SCAN's peak, as single points on its structures, strained to their own lattices, but for r²SCAN+rVV10, which is on r²SCAN's. The other functionals had the starting moments of r²SCAN's magnetic states, and tried no others. Bader's charges aren't given, since this crystal's density seems to have maxima between its atoms, each of which critic2 gives to one neighbour by chance. Neighbours are listed out to 2.70 Å, or to 1.22 times the nearest one's distance if that is more, and gaps are those on the k-mesh. There is no spin–orbit coupling, zero-point motion or temperature.", "known_errors": "The main method missed its check against published measurements, most of them taken from abstracts or at second hand: Griffith's toughness was off by 64% (1.3 MPa√m) at the median of 12 measured planes of metallic crystals, and too low in 9, as plastic flow adds to the real one, and the order was right in 60% of the pairs whose measurements differ by over 30%. The plane of lowest toughness was one that is seen to cleave most readily in 36 of 47 crystals. In a sample of planes, a finer k-mesh or a thicker slab moved the work by under 1%, but by 3% where a face reconstructs deeply. Single points in a second code, our DFT code, on the same structures gave most works within 2%, and all within about 4%. With dispersion a slab still attracts its images: twice the vacuum raised such functionals' works by up to 0.013 J/m², which is 3% of a layered crystal's. A harder search of the wider cells was then added wherever a wider form competes, except in metallic elements, but such a plane may have a still lower one. The traction is that of the cut of the lowest rigid work, and on the learned potential another cut's peak is over 10% lower in 4% of planes.", "rigid_work_of_separation_J_per_m2": {"r2SCAN": 4.52, "PBEsol": 4.74, "RPBE": 4.14, "r2SCAN+rVV10": 4.86}, "relaxed_work_of_separation_J_per_m2": {"r2SCAN": 4.38, "PBEsol": 4.62, "RPBE": 3.99, "r2SCAN+rVV10": 4.73}, "relaxed_work_of_separation_in_a_wider_cell_J_per_m2": {"r2SCAN": 4.37, "PBEsol": 4.65, "RPBE": 3.96, "r2SCAN+rVV10": 4.74}, "agreement_on_the_lowest_work": "The methods span 0.77 J/m², or 17% of their mean size.", "peak_traction_GPa": {"r2SCAN": 35.3, "PBEsol": 34.3, "RPBE": 31.8, "r2SCAN+rVV10": 35.5}, "agreement_on_the_traction": "The methods span 3.7 GPa, or 11% of their mean size.", "opening_at_the_peak_r2SCAN_ang": 0.54, "Griffith_toughness_r2SCAN_MPa_sqrt_m": [1.19, 1.22], "stiffness_along_the_normal_r2SCAN_GPa": 325, "cut": {"bonds_broken_in_the_cell": "4 Be–Be of 2.21 Å, 8 Be–Be of 2.26 Å", "outermost_atoms": "2 Be on both faces", "gap_between_its_atomic_planes_ang": 1.13, "bonds_broken_per_nm2": 85.8, "rigid_work_per_broken_bond_r2SCAN_eV": 0.33}, "perfect_crystal_r2SCAN": {"space_group": "P6_3/mmc (194)", "conventional_cell_to_which_the_indices_refer": {"a_ang": 2.263, "c_ang": 3.57, "gamma": 120.0}, "atoms": [{"element": "Be", "neighbours_ang": "6 Be at 2.212, 6 Be at 2.263"}]}, "rigid_opening_r2SCAN": {"columns": ["opening_ang", "energy_J_per_m2", "traction_GPa"], "rows": ["0 | 0.0 | 0.01", "0.15 | 0.156 | 19.2", "0.3 | 0.532 | 29.9", "0.45 | 1.021 | 34.6", "0.54 | 1.336 | 35.3", "0.6 | 1.547 | 35.0", "0.8 | 2.218 | 31.6", "1.05 | 2.915 | 24.5", "1.4 | 3.589 | 14.5", "1.9 | 4.071 | 6.05", "2.6 | 4.332 | 2.07", "3.6 | 4.458 | 0.7", "apart | 4.517 | –"]}, "starts_on_the_coarser_mesh_r2SCAN": [{"start": "the rigid cut", "work_J_per_m2": 4.38, "ended": "as the one given"}, {"start": "a shake of the best", "work_J_per_m2": 4.38}, {"start": "the potential's lowest", "cells": 2, "cut": "another, which is stepped", "work_J_per_m2": 4.37, "ended": "as the one given"}], "relaxed_slab_r2SCAN": {"work_function_eV": 3.92, "outermost_atoms_of_either_face": [{"element": "Be", "depth_ang": 0.0, "moved_outwards_ang": -0.09, "moved_sideways_ang": 0.01, "neighbours_ang": "3 Be at 2.163, 3 Be at 2.199, 1 Be at 2.215"}, {"element": "Be", "depth_ang": 1.01, "moved_outwards_ang": 0.03, "moved_sideways_ang": 0.02, "neighbours_ang": "2 Be at 2.162, 3 Be at 2.190, 1 Be at 2.215, 2 Be at 2.230, 1 Be at 2.255, 2 Be at 2.300"}, {"element": "Be", "depth_ang": 2.17, "moved_outwards_ang": 0.01, "moved_sideways_ang": 0.0, "neighbours_ang": "1 Be at 2.166, 4 Be at 2.218, 2 Be at 2.230, 1 Be at 2.255, 3 Be at 2.271, 1 Be at 2.295"}], "structure": {"cell_ang": [[3.57, 0.0, 0.0], [0.0, 3.92, 0.0], [0.0, 0.0, 27.2]], "atoms_ang": ["Be -0.892 0.644 6.338", "Be -2.677 -0.644 6.338", "Be -0.892 2.593 7.348", "Be -2.677 1.327 7.348", "Be -0.892 4.576 8.504", "Be -2.677 3.264 8.504", "Be -0.892 6.532 9.652", "Be -2.677 5.227 9.652", "Be -0.892 8.486 10.774", "Be -2.677 7.192 10.774", "Be -0.892 10.453 11.908", "Be -2.677 9.146 11.908", "Be -0.892 12.412 13.039", "Be -2.677 11.106 13.039", "Be -0.892 14.372 14.171", "Be -2.677 13.066 14.171", "Be -0.892 16.332 15.302", "Be -2.677 15.026 15.302", "Be -0.892 18.286 16.436", "Be -2.677 16.992 16.436", "Be -0.892 20.251 17.558", "Be -2.677 18.946 17.558", "Be -0.892 22.215 18.706", "Be -2.677 20.902 18.706", "Be -0.892 24.151 19.862", "Be -2.677 22.885 19.862", "Be -0.892 26.122 20.872", "Be -2.677 24.834 20.872"]}}, "slab_in_the_wider_cell_r2SCAN": {"cell": "3.57 × 7.84 Å", "sort": "a stepped cut, which shares the atoms otherwise between the sides", "work_function_eV": 4.18, "outermost_atoms_of_either_face": [{"element": "Be", "depth_ang": 0.0, "neighbours_ang": "1 Be at 2.132, 2 Be at 2.147, 2 Be at 2.164, 1 Be at 2.181, 1 Be at 2.284"}, {"element": "Be", "depth_ang": 0.93, "neighbours_ang": "2 Be at 2.147, 3 Be at 2.185, 2 Be at 2.271, 1 Be at 2.286, 1 Be at 2.298, 1 Be at 2.334"}, {"element": "Be", "depth_ang": 1.1, "neighbours_ang": "4 Be at 2.182, 1 Be at 2.191, 1 Be at 2.203, 1 Be at 2.228, 1 Be at 2.284"}, {"element": "Be", "depth_ang": 2.13, "neighbours_ang": "1 Be at 2.132, 2 Be at 2.194, 2 Be at 2.214, 2 Be at 2.227, 3 Be at 2.273, 2 Be at 2.330"}, {"element": "Be", "depth_ang": 2.14, "neighbours_ang": "4 Be at 2.176, 1 Be at 2.191, 4 Be at 2.224, 2 Be at 2.288"}], "structure": {"cell_ang": [[3.57, 0.0, 0.0], [0.0, 7.839, 0.0], [0.0, 0.0, 28.3]], "atoms_ang": ["Be -0.894 0.612 6.377", "Be -2.679 -0.611 6.377", "Be -0.894 6.478 7.305", "Be -2.679 5.227 7.477", "Be -0.894 2.613 7.477", "Be -2.679 1.362 7.305", "Be -0.894 8.478 8.509", "Be -2.679 7.202 8.509", "Be -0.894 4.541 8.519", "Be -2.679 3.299 8.519", "Be -0.894 10.487 9.680", "Be -2.679 9.199 9.603", "Be -0.894 6.481 9.603", "Be -2.679 5.193 9.680", "Be -0.894 12.405 10.808", "Be -2.679 11.114 10.808", "Be -0.894 8.488 10.735", "Be -2.679 7.192 10.735", "Be -0.894 14.374 11.894", "Be -2.679 13.074 11.923", "Be -0.894 10.446 11.923", "Be -2.679 9.146 11.894", "Be -0.894 16.333 13.038", "Be -2.679 15.026 13.038", "Be -0.894 12.413 13.038", "Be -2.679 11.106 13.038", "Be -0.894 18.293 14.170", "Be -2.679 16.986 14.170", "Be -0.894 14.373 14.170", "Be -2.679 13.066 14.170", "Be -0.894 20.253 15.301", "Be -2.679 18.946 15.301", "Be -0.894 16.333 15.301", "Be -2.679 15.026 15.301", "Be -0.894 22.213 16.445", "Be -2.679 20.913 16.417", "Be -0.894 18.285 16.417", "Be -2.679 16.985 16.445", "Be -0.894 24.167 17.604", "Be -2.679 22.871 17.604", "Be -0.894 20.245 17.531", "Be -2.679 18.954 17.531", "Be -0.894 26.166 18.660", "Be -2.679 24.878 18.737", "Be -0.894 22.160 18.737", "Be -2.679 20.872 18.660", "Be -0.894 28.060 19.821", "Be -2.679 26.818 19.821", "Be -0.894 24.157 19.831", "Be -2.679 22.881 19.831", "Be -0.894 29.997 21.035", "Be -2.679 28.746 20.862", "Be -0.894 26.132 20.862", "Be -2.679 24.881 21.035", "Be -0.894 31.970 21.963", "Be -2.679 30.747 21.963"]}}, "run_times": ["r²SCAN relaxation of the crystal, in VASP (2 atoms): 192 s on 16 vCPUs (AMD EPYC).", "a search of cuts and their faces on the learned potential PET-MAD (28 atoms): 121 s on 16 vCPUs (AMD EPYC).", "r²SCAN relaxation of a slab, in VASP, 3 runs (28 to 56 atoms): 371 to 778 s each on 32 vCPUs (AMD EPYC).", "r²SCAN relaxation of a slab, from a shake, in VASP (28 atoms): 481 s on 32 vCPUs (AMD EPYC).", "r²SCAN single point of the closed cell, in VASP (28 atoms): 306 s on 32 vCPUs (AMD EPYC).", "r²SCAN single point of a slab, in VASP, 4 runs (28 to 56 atoms): 265 to 974 s each on 32 vCPUs (AMD EPYC, Intel Xeon).", "r²SCAN single point of a partly opened cut, in VASP, 11 runs (28 atoms): 293 to 576 s each on 32 vCPUs (AMD EPYC).", "PBEsol relaxation of the crystal, in VASP (2 atoms): 51 s on 16 vCPUs (Intel Xeon).", "PBEsol single point of the closed cell, in VASP (28 atoms): 131 s on 32 vCPUs (Intel Xeon).", "PBEsol single point of a slab, in VASP, 4 runs (28 to 56 atoms): 175 to 759 s each on 32 vCPUs (AMD EPYC, Intel Xeon).", "PBEsol single point of a partly opened cut, in VASP (28 atoms): 176 s on 32 vCPUs (Intel Xeon).", "RPBE relaxation of the crystal, in VASP (2 atoms): 50 s on 16 vCPUs (AMD EPYC).", "RPBE single point of the closed cell, in VASP (28 atoms): 111 s on 32 vCPUs (Intel Xeon).", "RPBE single point of a slab, in VASP, 4 runs (28 to 56 atoms): 234 to 720 s each on 32 vCPUs (AMD EPYC).", "RPBE single point of a partly opened cut, in VASP (28 atoms): 236 s on 32 vCPUs (Intel Xeon).", "r²SCAN+rVV10 single point of the closed cell, in VASP (28 atoms): 229 s on 32 vCPUs (AMD EPYC).", "r²SCAN+rVV10 single point of a slab, in VASP, 4 runs (28 to 56 atoms): 269 to 1,267 s each on 32 vCPUs (AMD EPYC).", "r²SCAN+rVV10 single point of a partly opened cut, in VASP (28 atoms): 391 s on 32 vCPUs (AMD EPYC).", "a search of faces in a wider cell on the learned potential PET-MAD, 3 runs (56 atoms): 413 to 599 s each on 16 vCPUs (AMD EPYC).", "r²SCAN phonons and stiffness of the unstrained crystal, in VASP (36 atoms): 1,827 s on 32 vCPUs (AMD EPYC)."]}